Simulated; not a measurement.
{"formula": "La6Ag3Al", "space_group": "P2_1/m", "property": "Bader charges", "method": {"name": "r²SCAN, with Bader's analysis of the density", "program": "our DFT code", "known_error": "In our tests on over 100 crystals, our DFT code's and VASP's mean charges of an element differed by 0.01 e in the median, and by about 0.3 e at most, in perchlorates, where our DFT code's match a calculation with all the electrons."}, "notes": ["Sites are numbered by element in the order of the structure's list, and are given only where an element's atoms differ by 0.05 e or more.", "A Bader charge is not an oxidation state: in a salt it's usually smaller, and in an alloy it also counts how the atoms share the space.", "Our own script averages the atoms' charges, and gives any maximum of the density on a bond between two like atoms of a non-metal or metalloid to those atoms.", "Electrons between the atoms, as in an electride, count as an atom's unless the density has a maximum there."], "values": {"mean_charges_e": {"La": 0.98, "Ag": -1.43, "Al": -1.63}, "charges_of_unlike_sites_e": {"La1": 1.15, "La2": 1.12, "La3": 0.96, "La4": 0.69, "La5": 0.88, "La6": 1.11, "Ag1": -1.32, "Ag2": -1.68, "Ag3": -1.28}, "mean_basin_volumes_Å3": {"La": 27.5, "Ag": 32.1, "Al": 34.3}}, "structure": {"cell": {"a": 9.649, "b": 5.257, "c": 11.964, "beta": 103.21}, "sites": [["La", "2e", 0.014, 0.25, 0.0991], ["La", "2e", 0.146, 0.25, 0.6966], ["La", "2e", 0.355, 0.25, 0.3508], ["La", "2e", 0.6098, 0.25, 0.1591], ["La", "2e", 0.627, 0.25, 0.8911], ["La", "2e", 0.7518, 0.25, 0.4973], ["Ag", "2e", 0.0323, 0.25, 0.3774], ["Ag", "2e", 0.2741, 0.25, 0.966], ["Ag", "2e", 0.8621, 0.25, 0.7634], ["Al", "2e", 0.4476, 0.25, 0.6307]], "relaxed_in": "r²SCAN", "starting_structure": "a calculated one from the Alexandria database"}, "ground_state": {"method": "r²SCAN", "program": "our DFT code", "energy_above_hull_meV_per_atom": 42, "magnetic_order": "none"}, "run_times": {"this_property": ["Our DFT code, r²SCAN single point with Bader charges (20 atoms, 150 k-points): 39 s on 16 vCPUs (Intel Xeon)."]}}